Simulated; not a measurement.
{"formula": "BiIn2RuO8", "space_group": "Cmmm", "property": "orbital make-up of the electronic states", "method": {"name": "r²SCAN, with Löwdin's projections of the states", "program": "our DFT code", "known_error": "In our tests on 61 crystals, our DFT code and VASP agreed within 0.05 eV on a centre and 1 point on a share nine times in ten, but another choice of orbitals often changes a share by 10 to 60% of itself, and typically moves a centre by 0.1 eV, or by 0.3 for an early metal's d and 0.7 for a metal's p."}, "notes": ["Our DFT code projects the states on free atoms' orbitals, made orthogonal by Löwdin's method, and our own script averages over energy, so counts and shares are approximate.", "A shell's centre is the mean energy of the middle 80% of its filled states, over all its element's atoms, and its marks are the means around their 10% and 90% points. Its count includes its share of the bonds, so a formally empty shell has one too.", "What a shell has below the lowest energy that is counted, as in the 2s bands of N, O and F, is left out, so its count can be short.", "Energies are from the valence-band top, and states are counted down to −12 eV, or −17 for Bi 6s and In 5s. A shell may have gaps between its marks, so its centre is a mean and needn't be a level. Weight in a distant band can pull a mark far out, and the centre too.", "The shares of the highest filled and the lowest empty state are means over any states that are degenerate with them. Those within 0.3 eV can differ, since a flatter band nearby can outweigh that state.", "The rest of the states lies in shells that aren't named, such as most elements' outer s, or in no orbital, as between the atoms. Most metals' empty p shells aren't projected on, so their neighbours' counts and shares take in part of that weight.", "These states are calculated without spin–orbit coupling, which would split Bi 6p and In 5p.", "The remaining notes are on the crystal's structure and ground state.", "The magnetic orders were compared without spin–orbit coupling, which is strong on Ru, and can change which is lowest.", "r²SCAN can choose the wrong magnetic order, or give one to a crystal that really has none."], "caution": "The crystal's structure or ground state is in some doubt; see the notes after the results.", "values": {"filled_shells": {"Bi 6s": {"electrons_per_atom": 1.2, "centre_eV": -9.25, "lower_mark_eV": -10.5, "upper_mark_eV": -3.9}, "Bi 6p": {"electrons_per_atom": 1.1, "centre_eV": -4.64, "lower_mark_eV": -6.2, "upper_mark_eV": -2.1}, "In 5s": {"electrons_per_atom": 0.5, "centre_eV": -5.68, "lower_mark_eV": -7.3, "upper_mark_eV": -3.0}, "In 5p": {"electrons_per_atom": 0.7, "centre_eV": -4.0, "lower_mark_eV": -6.3, "upper_mark_eV": -2.0}, "Ru 4d": {"electrons_per_atom": 5.6, "centre_eV": -3.94, "lower_mark_eV": -6.5, "upper_mark_eV": -0.3}, "O 2p": {"electrons_per_atom": 4.9, "centre_eV": -3.09, "lower_mark_eV": -6.0, "upper_mark_eV": -1.3}}, "shares_within_0.3_eV_of_the_valence_band_top_percent": {"O 2p": 49, "Ru 4d": 44, "In 5p": 1, "Bi 6p": 1, "In 5s": 1, "Bi 6s": 1, "the rest": 3}, "shares_within_0.3_eV_of_the_conduction_band_bottom_percent": {"O 2p": 49, "Ru 4d": 46, "In 5p": 1, "the rest": 3}, "shares_of_the_highest_filled_state_percent": {"O 2p": 54, "Ru 4d": 40, "In 5s": 1, "Bi 6p": 1, "In 5p": 1, "the rest": 3}, "shares_of_the_lowest_empty_state_percent": {"O 2p": 48, "Ru 4d": 47, "In 5p": 1, "the rest": 4}}, "structure": {"cell": {"a": 6.729, "b": 6.881, "c": 6.532}, "sites": [["Bi", "2a", 0, 0, 0], ["In", "4l", 0, 0.5, 0.2555], ["Ru", "2d", 0, 0, 0.5], ["O", "4g", 0.3076, 0, 0], ["O", "4h", 0.2799, 0, 0.5], ["O", "8n", 0, 0.1855, 0.2711]], "relaxed_in": "r²SCAN", "starting_structure": "a calculated one from the Alexandria database"}, "ground_state": {"method": "r²SCAN", "program": "our DFT code", "energy_above_hull_meV_per_atom": 42, "magnetic_order": "antiferromagnetic"}, "notes_on_the_results": {"notes": ["The remaining notes are on the crystal's structure and ground state.", "Without a U, the gap in r²SCAN of a compound with moments on an open d shell can be several times too narrow."]}, "run_times": {"this_property": ["Our DFT code, r²SCAN single point with density of states (24 atoms, 96 k-points, 588-point k-mesh for the density of states, spin-polarised): 68 s on 16 vCPUs (AMD EPYC)."]}}